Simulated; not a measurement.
{"formula": "GdFe4Al8", "space_group": "I4/mmm", "property": "surface energy and work function", "of": {"face": "(1 1 0)", "terminations": ["GdFe2, with 2 Al at 1.37 Å beneath it as cut", "2 Al, with 2 Al at 0.74 Å and 2 Fe at 1.72 Å beneath it as cut"]}, "method": {"name": "r²SCAN on a slab", "program": "dft", "known_error": "In our r²SCAN tests on four faces of Fe and Ni, work functions were 0.25 to 1.0 eV too low, and Fe's mean surface energy matched measurement; other magnets' are untested."}, "notes": ["The slab was started in the crystal's magnetic order, and no other was tried at the face.", "The surface stress is rough: in our test on one face of a metal, it went from 0.8 to 1.9 N/m with the mesh and the thickness.", "The moments are sizes, for each element's outermost atoms, however deep those lie. Each is within a sphere whose radius is about 0.4 of its atom's shortest bond, so a change in that bond at the face changes the value by that alone.", "The cut breaks 25.9 Fe–Al (2.53 to 2.64 Å), 19.4 Gd–Al (2.99 to 3.17 Å), 6.5 Al–Al (2.74 Å) and 6.5 Gd–Fe (3.33 Å) bonds per nm², for the two new faces together.", "The slab's two sides differ, so its energy and stress are their means, and any pair of numbers is in the order of the terminations.", "The slab is bare and stoichiometric. A learned potential (PET-OMat, with Tb for Gd) chose its cut and starting positions, from which r²SCAN relaxed it, with its middle held. A reconstruction may have been missed, and no other thickness was tried.", "The remaining notes are on the crystal's structure and ground state.", "r²SCAN can give a metal moments that are too large, or that the real one lacks, and can choose the wrong order."], "structure": {"cell": {"a": 8.738, "c": 5.001}, "sites": [["Gd", "2a", 0, 0, 0], ["Fe", "8f", 0.25, 0.25, 0.25], ["Al", "8i", 0.3419, 0, 0], ["Al", "8j", 0.2779, 0.5, 0]], "relaxed_in": "r²SCAN", "starting_structure": "a calculated one from the Materials Project", "slab": {"atoms": 26, "thickness_A": 12.4, "surface_cell": {"a": 5.0, "b": 6.67, "gamma": 68.0}}}, "values": {"mean_surface_energy_J_per_m2": 1.99, "work_function_eV": [3.46, 4.05], "mean_tensile_surface_stress_averaged_over_directions_N_per_m": 0.7, "outer_atoms_move_out_from_slab_middle_A": [{"Fe": -0.07, "Gd": 0.08}, {"Al": -0.11}], "moment_within_spheres_of_topmost_atoms_μB": [{"Fe": 2.79, "Gd": 7.21}, {"Fe": 2.17, "Gd": 7.2}], "their_moment_within_spheres_in_the_crystal_μB": [{"Fe": 2.03, "Gd": 7.19}, {"Fe": 2.03, "Gd": 7.19}]}, "ground_state": {"method": "r²SCAN", "program": "dft", "energy_above_hull_meV_per_atom": 0, "magnetic_order": "ferrimagnetic"}, "notes_on_the_results": {"notes": ["Another cut of this face gives 1.98 J/m², as the mean of its two sides.", "Another cut of this face gives 2.0 J/m²."]}, "run_times": {"this_property": ["The learned potential PET-OMat, first guess at the structure, which DFT may not use (13 atoms): 7 s on 4 vCPUs (Intel Xeon).", "The learned potential PET-OMat, screening and relaxations of candidate slabs, 3 runs (at most 96 atoms): from 55 s (1 face) to 2.8 min (12 faces) on 16 vCPUs (AMD EPYC), summing to 5.1 min.", "r²SCAN relaxation in a fixed cell, 6 runs (spin-polarised, cell with vacuum): from 57 s (26 atoms, 64 k-points, 4 steps) to 2.9 min (39 atoms, 36 k-points, 5 steps) on 16 vCPUs (Intel Xeon), summing to 11 min.", "r²SCAN single point, 10 runs (spin-polarised): from 11 s (13 atoms, 11×11×11 k-mesh) to 4.3 min (39 atoms, 81 k-points, cell with vacuum) on 16 vCPUs, summing to 22 min.", "Together these used 10 vCPU-hours.", "These runs were for 6 cuts of its faces together."]}}